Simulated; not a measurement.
{"formula": "Rb3Y2InS6", "space_group": "C2/m", "property": "band gap", "method": {"name": "HSE06, without phonons or spin–orbit coupling, but for the values that name the coupling", "program": "dft", "known_error": "In our tests on 150 semiconductors to which it gave 1 to 4 eV, HSE06 missed the measured gap by 0.3 eV on average, and was up to about 1 eV too narrow in ionic ones."}, "notes": ["HSE06's band edges were sought on its k-mesh, at points where the ground state's bands lie at or near their edges, and where its own levels pointed to a narrower gap. So a place that symmetry doesn't fix is usually taken from those bands, and is only rough.", "Coordinates of k are in the reciprocal axes of the conventional cell."], "structure": {"cell": {"a": 6.93, "b": 12.002, "c": 7.958, "beta": 106.9}, "sites": [["Rb", "2a", 0, 0, 0], ["Rb", "4g", 0, 0.3318, 0], ["Y", "4h", 0, 0.1665, 0.5], ["In", "2d", 0, 0.5, 0.5], ["S", "4i", 0.2388, 0, 0.6931], ["S", "8j", 0.2268, 0.3373, 0.6922]], "relaxed_in": "r²SCAN+rVV10", "starting_structure": "a calculated one from the Alexandria database"}, "values": {"band_gap_eV": 3.01, "gap_type": "indirect", "valence_top_at": "Γ", "conduction_bottom_at": "near k = (0.33, 1, −0.4)", "least_direct_gap_eV": 3.16, "least_direct_gap_at": "Γ", "band_gap_with_spin_orbit_eV": 2.98}, "ground_state": {"method": "r²SCAN+rVV10", "program": "dft", "energy_above_hull_meV_per_atom": 42, "band_gap_eV": 2.41, "magnetic_order": "none"}, "notes_on_the_results": {"notes": ["The gap with spin–orbit coupling is HSE06's, less the 0.03 eV that the coupling takes from the gap in r²SCAN on this structure."]}, "run_times": {"this_property": ["HSE06 single point with band energies (12 atoms, 30 k-points, bands at 7 k-points): 34 s on 16 vCPUs (Intel Xeon).", "r²SCAN single point, 2 runs (12 atoms): 10 s (30 k-points) and 36 s (135 k-points) on 4 vCPUs (Intel Xeon).", "r²SCAN single point with band energies (12 atoms, 30 k-points, bands at 77 k-points): 18 s on 16 vCPUs (Intel Xeon).", "r²SCAN single point with band energies (12 atoms, 30 k-points, bands at 15 k-points): 22 s on 4 vCPUs (Intel Xeon).", "r²SCAN+SOC single point with band energies (12 atoms, 30 k-points, with a search for the band edges over many further k-points): 25 s on 16 vCPUs (Intel Xeon).", "Together these used 25 vCPU-minutes.", "Of these, the runs added for a study of the band edges with spin–orbit coupling (methods run: r²SCAN, r²SCAN+SOC) used 16 vCPU-minutes.", "A calculation may also rest on runs that weren't added for it."]}}